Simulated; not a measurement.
{"formula": "Cu2CdGeSe2S2", "space_group": "C2", "property": "point defect", "of": {"defect": "Cd vacancy"}, "method": {"name": "r²SCAN supercell at one k-point, searched from several starting structures in PBEsol, corrected for its size, and set against HSE06's band edges", "program": "VASP 6.6.1, with our DFT code for the band edges and the permittivity, and pydefect 0.10.1 for the correction", "known_error": "This sort of defect wasn't checked systematically, but donors' levels deeper than 0.1 eV were 0.4 eV from measured ones on average, and anion vacancies' 0.6 eV; formation energies were 0.5 eV off for Schottky and Frenkel pairs, nearly all in halides, and a like calculation of neutral oxygen vacancies was 0.8 eV off."}, "notes": ["Charges from +2 to −2 were calculated, in a supercell of 48 atoms whose images lie 10.4 Å apart. There, at one mean-value k-point, away from Γ, VASP relaxed 20 defect structures with PBEsol, and then, with r²SCAN, the best at each charge that the defect held. A relaxation stops, often at its first step in the second functional, once it is predicted to gain under 4 meV more in the first or 8 meV in the second, and that gain is counted. One that runs out of steps may have up to 50 meV left. The size correction (after Kumagai and Oba) uses a static permittivity of 11.2 to 11.5 by axis, from our DFT code's perturbation theory with r²SCAN. That functional gives this crystal a direct gap of only 0.44 eV, so the permittivity is a rough one, from a coarse k-mesh that avoids the points of high symmetry.", "At a charge of 0 or above, the vacancy's holes can bond the anions around it in many ways. So further starting structures brought those anions together, or moved one towards the empty site. The most promising new structures, if any, were also relaxed in r²SCAN, and count where it finds them clearly lower. A still lower one isn't ruled out.", "Only the nearest neighbours are listed, so longer bonds may be left out.", "The remaining notes are on the crystal's structure and ground state.", "r²SCAN puts Cu's and Ag's filled d levels too high, so such a compound's gap is typically 0.6 to 1.1 eV too narrow, and can close."], "caution": "Some of these results are doubtful; see the notes after them.", "values": {"host_band_gap_eV": 1.2, "stable_charges": [0, -1, -2], "transition_levels": [{"charges": "0/-1", "above_valence_band_eV": 0.05, "below_conduction_band_eV": 1.15, "kind": "shallow acceptor"}, {"charges": "-1/-2", "above_valence_band_eV": 0.21, "below_conduction_band_eV": 0.99, "kind": "shallow acceptor"}], "formation_energy_with_fermi_level_at_valence_band_top_eV": {"0": 2.06, "-1": 2.12, "-2": 2.33}, "formation_energy_with_fermi_level_in_mid_gap_eV": 1.12, "growth_for_these_energies": {"favours_the_defect": "most", "chemical_potentials_from_elements_at_0_K_eV": {"Cd": -1.05}, "in_equilibrium_with": ["the phases into which the crystal would decompose, in its place", "elemental Ge", "solid CdSe from the Materials Project", "solid GeSe₂ from the Materials Project"]}}, "structure": {"cell": {"a": 12.092, "b": 5.626, "c": 5.64, "beta": 117.02}, "sites": [["Cu", "4c", 0.2505, 0, 0.2798], ["Cd", "2a", 0, 0.4955, 0], ["Ge", "2b", 0, 0.015, 0.5], ["Se", "4c", 0.1381, 0.7775, 0.8663], ["S", "4c", 0.1313, 0.2344, 0.4021]], "relaxed_in": "r²SCAN", "starting_structure": "a calculated one from the Open Quantum Materials Database"}, "ground_state": {"method": "r²SCAN", "program": "our DFT code", "energy_above_hull_meV_per_atom": 12, "magnetic_order": "none"}, "notes_on_the_results": {"notes": ["Aligned by the mean electrostatic potential, HSE06's valence-band top lies 0.59 eV below r²SCAN's, and its conduction-band bottom 0.15 eV above r²SCAN's, whose gap is 0.46 eV with the supercell's settings. Unless it is said below, a deep level stays put while those edges move, so its depth changes by that edge's shift.", "The level (0/−1) is shallow: no deeper state of its hole was found by a search that began in PBEsol, and a hydrogen-like model with a calculated band mass of 0.5 free-electron masses binds it by roughly 0.052 eV. The level (−1/−2) is shallow: no deeper state of its hole was found by a search that began in PBEsol, and a hydrogen-like model with a calculated band mass of 0.5 free-electron masses binds it by roughly 0.21 eV.", "At a charge of −2, its 2 nearest S (at first 2.56 Å away) move about 0.15 Å inwards, and its 2 nearest Se (at first 2.65 Å away) move about 0.25 Å inwards.", "At a charge of 0 it or the atoms near it can rearrange, but the best such structure that was found misses being stable by 0.42 eV where it comes nearest: one S atom nearby moves 1.0 Å towards the site, and then has 1 S at 2.16 Å, 1 Cu at 2.28 Å and 1 Ge at 2.39 Å, while one other S atom moves 1.0 Å towards the site.", "These energies put the crystal 12 meV per atom above its competing phases of other formulas, which is within the functional's error, so it is taken as level with them, which narrows the chemical potentials' range or fixes them.", "With the Fermi level at the valence-band top, the formation energy is 3.15 eV at a charge of +2 and 2.64 eV at +1. By these runs those charges are never stable, and in a larger cell the defect may not keep them.", "With the Fermi level less than 0.04 eV below the conduction-band bottom its energy is below zero, so it would form until it had pushed the Fermi level back."]}, "run_times": {"this_property": ["Our DFT code, r²SCAN single point (8 atoms, 60 k-points): 11 s on 4 vCPUs (Intel Xeon 6975P-C).", "Our DFT code, HSE06 single point with band energies (8 atoms, 5×5×5 k-mesh, bands at 2 k-points): 2.0 min on 16 vCPUs (AMD EPYC).", "Our DFT code, r²SCAN single point with band energies (8 atoms, 5×5×5 k-mesh, bands at 4 k-points): 14 s on 4 vCPUs (AMD EPYC).", "Our DFT code, r²SCAN DFPT permittivity and Born charges with their ground state (8 atoms, 48 k-points): 1.8 min on 16 vCPUs (AMD EPYC).", "Our DFT code, r²SCAN DFPT Γ-point phonons with their ground state (8 atoms, 48 k-points): 12 min on 16 vCPUs (AMD EPYC).", "pydefect, finite-size charge corrections, 15 runs: 2 to 3 s each on 4 vCPUs, summing to 35 s.", "Its runs, timed or not, include those on the perfect crystal, and any on an element, but not those behind its hull of competing phases."]}}